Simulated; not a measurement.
{"formula": "Sc6PS4", "space_group": "Cmcm", "property": "orbital make-up of the electronic states", "method": {"name": "r²SCAN, with Löwdin's projections of the states", "program": "our DFT code", "known_error": "In our tests on 61 crystals, our DFT code and VASP agreed within 0.05 eV on a centre and 1 point on a share nine times in ten, but another choice of orbitals often changes a share by 10 to 60% of itself, and typically moves a centre by 0.1 eV, or by 0.3 for an early metal's d and 0.7 for a metal's p."}, "notes": ["Our DFT code projects the states on free atoms' orbitals, made orthogonal by Löwdin's method, and our own script averages over energy, so counts and shares are approximate.", "A shell's centre is the mean energy of the middle 80% of its filled states, over all its element's atoms, and its marks are the means around their 10% and 90% points. Its count includes its share of the bonds, so a formally empty shell has one too.", "Energies are from the Fermi level, and states are counted down to −17 eV. A shell may have gaps between its marks, so its centre is a mean and needn't be a level. Weight in a distant band can pull a mark far out, and the centre too.", "Densities of states are of both spins, and are converged to about 5%, except beside narrow peaks and in dips. Those at the Fermi level are averaged over about 0.1 eV, so beside a steep edge they take in its tail.", "The rest of the states lies in shells that aren't named, such as most elements' outer s, or in no orbital, as between the atoms. Most metals' empty p shells aren't projected on, so their neighbours' counts and shares take in part of that weight.", "The d shell of Sc is wide enough to take in part of the neighbours' states, so its weight in the filled states and at the Fermi level can be too high."], "values": {"filled_shells": {"Sc 3d": {"electrons_per_atom": 2.0, "centre_eV": -2.81, "lower_mark_eV": null, "upper_mark_eV": -0.2}, "P 3p": {"electrons_per_atom": 4.1, "centre_eV": -3.63, "lower_mark_eV": -4.9, "upper_mark_eV": -2.8}, "S 3p": {"electrons_per_atom": 4.7, "centre_eV": -5.45, "lower_mark_eV": -6.7, "upper_mark_eV": -4.2}}, "states_at_the_fermi_level_per_eV_per_atom": 0.53, "mean_states_per_eV_per_atom_in_ranges_from_the_fermi_level": {"−1.5 to 0 eV": 0.42, "−0.3 to 0 eV": 0.77, "0 to 0.3 eV": 0.51, "0 to 1.5 eV": 0.7}, "shares_at_the_fermi_level_percent": {"Sc 3d": 85, "S 3p": 4, "P 3p": 1, "the rest": 11}, "states_at_the_fermi_level_per_eV_per_atom_of_its_element": {"Sc 3d": 0.82, "P 3p": 0.042, "S 3p": 0.056}}, "structure": {"cell": {"a": 3.647, "b": 11.981, "c": 18.332}, "sites": [["Sc", "4a", 0, 0, 0], ["Sc", "4c", 0, 0.1719, 0.25], ["Sc", "8f", 0, 0.2709, 0.5964], ["Sc", "8f", 0, 0.4451, 0.1667], ["P", "4c", 0, 0.8274, 0.25], ["S", "8f", 0, 0.0846, 0.1269], ["S", "8f", 0, 0.3584, 0.0394]], "relaxed_in": "r²SCAN", "starting_structure": "a calculated one from the Alexandria database"}, "ground_state": {"method": "r²SCAN", "program": "our DFT code", "energy_above_hull_meV_per_atom": 30, "magnetic_order": "none"}, "notes_on_the_results": {"notes": ["Part of Sc 3d lies far down, among the s bands, which pull its lower mark down to −8.7 eV, so that isn't given as a value.", "Within 1.5 eV of the Fermi level the density of states, per eV and atom and averaged over about 0.1 eV, is highest (1.15) at the upper end of that range. Within 1.5 eV of the Fermi level it is lowest (0.12) at the lower end of that range."]}, "run_times": {"this_property": ["Our DFT code, r²SCAN single point with density of states (22 atoms, 300 k-points, 1,444-point k-mesh for the density of states): 1.8 min on 16 vCPUs (AMD EPYC)."]}}